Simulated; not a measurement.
{"formula": "Y2Si2O7", "space_group": "P2_1/m", "property": "Seebeck coefficient against doping and temperature", "of": {"carriers": "electrons"}, "method": {"name": "Boltzmann equation at a constant relaxation time, on HSE06's bands with spin–orbit coupling, as our own script fitted them to its levels and r²SCAN's", "program": "The DFT code and BoltzTraP2 26.3.1", "known_error": "In our only tests with gaps over 1 eV in r²SCAN, on three oxides and TiCoSb, whose gaps reach 2.2 eV, it fell short of all 14 measured coefficients, typically by a third. Our checks add no k-points between the lines that a note describes, so a value can occasionally be off by several times what they show, above all where many bands cross near an edge, as in a supercell."}, "notes": ["Each mass is that of one parabolic band with as many electrons and the same conductivity or Seebeck coefficient.", "The values without an axis are for grains of all orientations side by side. In so low a symmetry the axes are the conductivity's principal ones, which are found anew at each doping and temperature.", "While one sign of carrier conducts, the coefficient depends on how the relaxation time changes with energy, and not on its length. The second set of values has scattering in proportion to the density of states, which in doped crystals missed measurements by more, nearly always falling short, and sometimes had the wrong sign.", "The highest power factor is sought among the dopings of 10¹⁷ to 10²¹ per cm³ that give the coefficient the carriers' own sign, and leave the Fermi level within 0.5 eV of the gap.", "Doping only moves the Fermi level in the static crystal's bands, which is crude at 10²¹ per cm³. Phonon drag and polarons are left out, and whether the crystal can be so doped or so heated isn't calculated.", "The remaining notes are on the crystal's structure and ground state.", "The gap in r²SCAN is typically 20 to 30% too narrow, by our tests."], "caution": "The crystal's structure or ground state is in some doubt; see the notes after the results.", "structure": {"cell": {"a": 5.061, "b": 8.052, "c": 7.369, "beta": 106.94}, "sites": [["Y", "2a", 0, 0, 0], ["Y", "2d", 0.5, 0, 0.5], ["Si", "2e", 0.0246, 0.25, 0.6057], ["Si", "2e", 0.6011, 0.25, 0.1829], ["O", "2e", 0.3154, 0.25, 0.5568], ["O", "2e", 0.758, 0.25, 0.414], ["O", "2e", 0.819, 0.25, 0.0611], ["O", "4f", 0.0361, 0.58, 0.2982], ["O", "4f", 0.4223, 0.0822, 0.1703]], "relaxed_in": "r²SCAN", "starting_structure": "a calculated one from the Materials Project"}, "values": {"net_doping_per_cm3": [1e+18, 1e+19, 1e+20, 1e+21], "seebeck_coefficient_microvolt_per_K": {"300 K": [-431, -238, -83, -22], "600 K": [-523, -326, -147, -46], "900 K": [-579, -382, -195, -67]}, "seebeck_coefficient_with_scattering_by_density_of_states_microvolt_per_K": {"300 K": [-384, -194, -51, 8], "600 K": [-470, -274, -100, 8], "900 K": [-520, -323, -137, 0]}, "seebeck_coefficient_by_axis_microvolt_per_K": {"best conducting": {"300 K": [-432, -239, -84, -25], "600 K": [-524, -328, -149, -50], "900 K": [-581, -384, -198, -70]}, "second": {"300 K": [-432, -240, -85, -26], "600 K": [-526, -330, -152, -55], "900 K": [-586, -389, -203, -82]}, "third": {"300 K": [-429, -236, -79, -6], "600 K": [-516, -319, -138, -14], "900 K": [-565, -367, -178, -25]}}, "conductivity_over_relaxation_time_1e18_per_ohm_m_s": {"300 K": [0.045, 0.44, 4.2, 28], "600 K": [0.042, 0.42, 4.0, 27], "900 K": [0.039, 0.39, 3.7, 26]}, "conductivity_over_relaxation_time_by_axis_1e18_per_ohm_m_s": {"best conducting": {"300 K": [0.053, 0.53, 5.0, 36], "600 K": [0.051, 0.5, 4.8, 35], "900 K": [0.047, 0.47, 4.5, 33]}, "second": {"300 K": [0.045, 0.45, 4.3, 33], "600 K": [0.043, 0.43, 4.2, 32], "900 K": [0.041, 0.41, 4.0, 31]}, "third": {"300 K": [0.035, 0.35, 3.2, 15], "600 K": [0.032, 0.32, 2.9, 14], "900 K": [0.028, 0.28, 2.6, 13]}}, "fermi_level_above_the_conduction_band_bottom_eV": {"300 K": [-0.06, 0.0, 0.12, 0.46], "600 K": [-0.19, -0.06, 0.1, 0.44], "900 K": [-0.33, -0.15, 0.06, 0.42]}, "conductivity_mass_in_electron_masses": {"300 K": [0.63, 0.63, 0.68, 1.0], "600 K": [0.67, 0.67, 0.71, 1.0], "900 K": [0.72, 0.73, 0.76, 1.1]}, "seebeck_mass_in_electron_masses": {"300 K": [0.62, 0.62, 0.63, 0.74], "600 K": [0.63, 0.63, 0.64, 0.77], "900 K": [0.65, 0.65, 0.66, 0.77]}, "highest_power_factor_over_relaxation_time_1e10_W_per_m_K2_s": {"300 K": 3.2, "600 K": 8.7, "900 K": 15}, "doping_at_that_power_factor_per_cm3": {"300 K": 4e+19, "600 K": 1e+20, "900 K": 2e+20}, "seebeck_coefficient_at_that_power_factor_microvolt_per_K": {"300 K": -138, "600 K": -137, "900 K": -142}, "gap_of_these_bands_eV": 6.39}, "ground_state": {"method": "r²SCAN", "program": "dft", "energy_above_hull_meV_per_atom": 33, "magnetic_order": "none"}, "notes_on_the_results": {"notes": ["The bands are r²SCAN's, corrected by a fit to HSE06's own levels at 37 k-points. Near the edges the fit misses a point that is left out of it by about 2 meV, on average.", "The bands have a gap of 6.39 eV, against a gap of 5.27 eV in r²SCAN with spin–orbit coupling.", "Within 0.3 eV of their bottom, the conduction bands have minima at Γ (one valley).", "The sums count the calculated bands' states within 1.2 eV of the band edges, with BoltzTraP2's limit on the Fermi function's argument (fd._FD_XMAX) set to 60. For the second set, our script finds the mean squared velocity at each energy in bins of 0.005 meV, on up to eight randomly shifted k-meshes.", "BoltzTraP2 interpolated the bands from 373 k-points that symmetry leaves distinct, and misses further points near the edges by about 1 meV. The crystal's lattice planes lie up to 8.1 Å apart, so each k-point near a band edge was put on a line of 16 across the zone, at right angles to those planes. As a check, the sums were repeated with lines of half as many, and with a Fourier series that is smoother from one line to the next, each time with other random shifts. That changes the given tables of Seebeck coefficients and conductivities by 4% or less, with a coefficient's size taken as at least 86 μV/K and at most 500.", "The remaining notes are on the crystal's structure and ground state.", "The crystal lies 33 meV per atom above another structure of this formula, a measured one (COD 2013549) in space group C2/m."]}, "run_times": {"this_property": ["r²SCAN+SOC single point with band energies, 7 runs (22 atoms, 36 k-points): from 15 s (bands at 7 k-points) to 2.0 min (bands at 84 k-points) on 16 vCPUs, summing to 5.7 min.", "Gaussian-process model of a hybrid's correction to the bands, 3 runs: 2 s each on 4 vCPUs (AMD EPYC), summing to 6 s.", "HSE06+SOC single point with band energies, 2 runs (22 atoms, 12 k-points, light settings): 3.1 min (bands at 12 k-points) and 3.4 min (bands at 18 k-points) on 16 vCPUs (AMD EPYC).", "BoltzTraP2, band interpolation and Boltzmann transport, 3 runs (22 atoms, 15 bands): from 24 s (373 irreducible k-points) to 29 s (236 irreducible k-points) on 4 vCPUs (AMD EPYC), summing to 79 s.", "BoltzTraP2, band interpolation and search for valleys (22 atoms, 15 bands, 126 irreducible k-points): 4 s on 4 vCPUs (AMD EPYC).", "Together these used 3.3 vCPU-hours."]}}